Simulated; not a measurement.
{"formula": "Cs2Li2PaTe4", "space_group": "C2/m", "property": "band gap", "method": {"name": "HSE06, without phonons or spin–orbit coupling", "program": "dft", "known_error": "We have no test on such magnets, and in our tests on four magnetic dioxides of actinides HSE06 missed the measured gap by 0.3 eV on average."}, "notes": ["Whether the gap is direct is judged in the zone of the magnetic cell, which is twice as large as the crystal's primitive cell and folds its bands.", "Spin–orbit coupling, which is left out, splits a partly filled f shell, and may change this gap markedly.", "The remaining notes are on the crystal's structure and ground state.", "Few compounds of Pa have been made, so a missing competing phase is likelier than usual.", "A partly filled 5f shell has several states in r²SCAN, and a calculation can end in one that is up to 0.1 eV per atom above the lowest, with another gap and another ranking of the magnetic orders.", "r²SCAN+rVV10 can choose the wrong magnetic order, or give one to a crystal that really has none."], "caution": "The crystal's structure or ground state is in some doubt; see the notes after the results.", "structure": {"cell": {"a": 16.82, "b": 4.624, "c": 8.732, "beta": 108.94}, "sites": [["Cs", "4i", 0.138, 0, 0.5644], ["Li", "4i", 0.3194, 0, 0.0144], ["Pa", "2a", 0, 0, 0], ["Te", "4i", 0.1924, 0, 0.1636], ["Te", "4i", 0.4841, 0, 0.2296]], "relaxed_in": "r²SCAN+rVV10", "starting_structure": "a calculated one from the Alexandria database"}, "values": {"band_gap_eV": 2.13, "gap_type": "indirect", "least_direct_gap_eV": 2.19, "band_gap_with_spin_orbit_eV": null}, "ground_state": {"method": "r²SCAN+rVV10", "program": "dft", "energy_above_hull_meV_per_atom": 0, "band_gap_eV": 0.88, "band_gap_with_spin_orbit_eV": 0.72, "magnetic_order": "antiferromagnetic"}, "notes_on_the_results": {"notes": ["HSE06 with spin–orbit coupling isn't set up here for magnets. The change that the coupling makes in r²SCAN+rVV10 would leave a gap of 1.97 eV, but what it does to this partly filled shell there needn't hold in HSE06.", "The remaining notes are on the crystal's structure and ground state.", "The ground state's moments on protactinium are the spins alone, without the orbital moments that spin–orbit coupling brings. The real moments on protactinium, and their order, may be quite different, or they may vanish."]}, "run_times": {"this_property": ["HSE06 single point with band energies, 2 runs (18 atoms, 18 k-points, bands at 7 k-points, spin-polarised): 11 to 20 min each on 32 vCPUs (Intel Xeon).", "PBEsol+U single point, 2 runs (18 atoms, 8 k-points, spin-polarised): 31 s to 6.5 min each on 4 vCPUs (Intel Xeon).", "PBEsol+U search for the lowest filling of the orbitals (18 atoms, 8 k-points, spin-polarised, light settings): 7.7 min on 4 vCPUs (Intel Xeon).", "Together these used 17 vCPU-hours."]}}